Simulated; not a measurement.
{"formula": "SiO2", "space_group": "C2/c", "property": "Bader charges", "method": {"name": "r²SCAN, with Bader's analysis of the density", "program": "our DFT code", "known_error": "In our tests on over 100 crystals, our DFT code's and VASP's mean charges of an element differed by 0.01 e in the median, and by about 0.3 e at most, in perchlorates, where our DFT code's match a calculation with all the electrons."}, "notes": ["A Bader charge is not an oxidation state: in a salt it's usually smaller, and in an alloy it also counts how the atoms share the space.", "Our own script averages the atoms' charges, and gives any maximum of the density on a bond between two like atoms of a non-metal or metalloid to those atoms.", "The remaining notes are on the crystal's structure and ground state.", "The gap in r²SCAN is typically 20 to 30% too narrow, by our tests."], "structure": {"cell": {"a": 13.793, "b": 4.868, "c": 8.713, "beta": 128.86}, "sites": [["Si", "4e", 0, 0.0315, 0.25], ["Si", "8f", 0.1666, 0.2519, 0.1536], ["O", "8f", 0.0642, 0.2247, 0.1861], ["O", "8f", 0.1056, 0.161, 0.9317], ["O", "8f", 0.212, 0.4331, 0.6869]], "relaxed_in": "r²SCAN", "starting_structure": "a measured one from the Crystallography Open Database"}, "values": {"mean_charges_e": {"Si": 3.36, "O": -1.68}, "mean_basin_volumes_Å3": {"Si": 2.7, "O": 17.6}}, "ground_state": {"method": "r²SCAN", "program": "our DFT code", "energy_above_hull_meV_per_atom": 0, "magnetic_order": "none"}, "run_times": {"this_property": ["Our DFT code, r²SCAN single point with Bader charges (18 atoms, 192 k-points): 9 s on 16 vCPUs (AMD EPYC)."]}}